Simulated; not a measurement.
{"formula": "Mn3Si2Se6", "space_group": "P-31c", "property": "magnetocrystalline anisotropy and orbital moments", "method": {"name": "r²SCAN with spin–orbit coupling, in the projected form, by second variation, without the spins' canting", "program": "dft", "known_error": "On insulators with first-row d³ or high-spin d⁵ ions in our tests, it missed the measured anisotropy by up to 0.35 meV per magnetic atom. On eight of those in the DFT code, second variation missed by up to 0.13 meV, which was half of that crystal's measured value, and gave the wrong sign for one with a tiny anisotropy. r²SCAN has no unique form for spins that can tilt. On 60 random magnets with small cells, in the DFT code but with older PAW data and coarser k-meshes, the spin–orbit part in its multicollinear form, which we trust less, differed from the projected form's by a median of 21%, and had the other sign for 6."}, "notes": ["The anisotropy is for 0 K, and includes the dipolar energy. We haven't tested the orbital moments against measurements.", "The remaining notes are on the crystal's structure and ground state.", "r²SCAN can choose the wrong magnetic order, or give one to a crystal that really has none."], "caution": "Some of these results are doubtful; see the notes after them.", "structure": {"cell": {"a": 6.501, "c": 13.514}, "sites": [["Mn", "2c", "1/3", "2/3", 0.25], ["Mn", "4f", "1/3", "2/3", -0.0037], ["Si", "4e", 0, 0, 0.0849], ["Se", "12i", -0.0038, 0.3385, 0.6265]], "relaxed_in": "r²SCAN", "starting_structure": "a calculated one from the Materials Project"}, "values": {"anisotropy_constant_MJ_per_m3": -0.52, "anisotropy_energy_meV_per_magnetic_atom": -0.27, "easy_plane_at_right_angles_to": "c", "direction_is_clear_of_the_known_error": false, "field_that_turns_it_out_of_the_plane_T": 5.5, "spin_magnetisation_T": 0.24, "orbital_moments_μB": {"spins along c": {"Mn1": 0.009, "Mn2": 0.01}, "spins along [1 −1 0]": {"Mn1": 0.015, "Mn2": 0.013}}}, "ground_state": {"method": "r²SCAN", "program": "dft", "energy_above_hull_meV_per_atom": 9, "magnetic_order": "ferrimagnetic"}, "notes_on_the_results": {"notes": ["In the calculated order, spins are opposed in all of the Mn1–Mn2 pairs at 3.43 Å and in none of the Mn2–Mn2 pairs at 3.75 Å. An element's sites are numbered as they come in the structure. The real crystal's pattern can be another.", "Spin–orbit coupling is added to the collinear state by second variation. In r²SCAN the spin moments within atomic spheres are Mn1 −4.37, Mn2 4.44 μB. Without spin–orbit coupling, and on a rough k-mesh, the gap is about 1.5 eV.", "The spins come out lying in the plane at right angles to c. Along c they cost 0.267 meV per magnetic atom more, so K = −0.52 MJ/m³. In our tests on insulators semilocal functionals have missed by as much as this K, so which direction is easiest is in some doubt.", "In meV per magnetic atom, the energy along [1 −1 0] less that along c is made of −0.178 from spin–orbit coupling in second variation and −0.090 from the dipolar fields between the atoms (without a sample's shape). Half the change in each element's spin–orbit energy is Mn −0.103, Si −0.001, Se −0.075. That splits what two elements cause together equally between them, and would add up to the first part if second order were exact.", "Orbital moments are means over a site's atoms, projected on orthogonalised (Löwdin) atomic orbitals, in second variation, and positive where parallel to the atom's spin.", "As a magnet it has no easy axis, and so no magnetic hardness.", "The dipolar part is summed over the spin density of the run without spin–orbit coupling. It leaves out each atom's field on itself, taking an atom to be all the points that lie nearest to it.", "In its projected form, r²SCAN sees the spin density only along the direction that is being tested, so a tilt of the spins away from that direction has no exchange field. Symmetry lets the spins cant when they lie along some of these directions. The projected form leaves out the energy of that canting, which can exceed the whole anisotropy, and reverse its sign. Second variation in the multicollinear form, which includes canting but can also give an ion a false anisotropy, above all one of spin ½, would make the whole energy along [1 −1 0] less that along c −0.273 meV per magnetic atom, in place of −0.267.", "The finest k-mesh has 256 points, with a smearing of 0.05 eV. The directions are compared by their free energies at that smearing. The PAW data and the cutoff, of 528 eV, are the defaults of the DFT code.", "The remaining notes are on the crystal's structure and ground state.", "In rougher runs, whose k-points may differ, another magnetic order lies only 0.3 meV per Mn below the one that is given, and has a gap in r²SCAN that is about 0.5 eV wider.", "Without a U, the gap in r²SCAN of a compound with moments on an open d shell can be several times too narrow."]}, "run_times": {"this_property": ["r²SCAN single point (22 atoms, 32 k-points, spin-polarised): 14 s on 8 vCPUs (Intel Xeon).", "NumPy and SciPy, dipolar sum over the spin density: 14 s on 8 vCPUs (Intel Xeon).", "r²SCAN single point with force-theorem magnetic anisotropy, continued from the converged state, 3 runs (22 atoms, 32 k-points, spin-polarised): from 38 s to 2.3 min (256-point k-mesh for the non-self-consistent bands) on 8 vCPUs (Intel Xeon), summing to 4.7 min.", "Together these used 41 vCPU-minutes."]}}